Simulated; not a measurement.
{"formula": "BeSnP2", "space_group": "I-42d", "property": "large polarons", "method": {"name": "r²SCAN, by Fröhlich's model and Feynman's solution of it, from the band masses, the Born charges and the vibrations at Γ", "program": "dft", "known_error": "In our tests on six simple semiconductors and halides, the electrons' coupling lay within 20% of the value that follows from measurements in five (listed by Devreese, arXiv:cond-mat/0004497) and was half of it in CuCl (whose measured phonon we took from memory), and holes, edges of d or f bands and compounds of Pb, Bi or Po weren't tested."}, "notes": ["Spin–orbit coupling is left out. Where the edge is made of the p, d or f levels of Sn, it can change a mass severalfold, and the other values change with the mass.", "Masses are in electron masses, at the polar phonons' energy from each band edge, and α is the Fröhlich coupling. The model leaves out short-range forces, which can trap a carrier whatever its α.", "Here k is in the reciprocal vectors of the cell that is given.", "The remaining notes are on the crystal's structure and ground state.", "The gap in r²SCAN is typically 20 to 30% too narrow, by our tests."], "caution": "Some of these results are doubtful; see the notes after them.", "values": {"electron_frohlich_coupling": 0.211, "electron_polaron_binding_meV": 8.7, "electron_polaron_mass_m_e": 0.37, "hole_frohlich_coupling": 0.192, "hole_polaron_binding_meV": 8.1, "hole_polaron_mass_m_e": 0.33, "mean_longitudinal_polar_phonon_meV": 42}, "structure": {"cell": {"a": 5.407, "c": 10.874}, "sites": [["Be", "4a", 0, 0, 0], ["Sn", "4b", 0, 0, 0.5], ["P", "8d", 0.1987, 0.25, 0.125]], "relaxed_in": "r²SCAN", "starting_structure": "a calculated one from the Materials Project"}, "ground_state": {"method": "r²SCAN", "program": "dft", "energy_above_hull_meV_per_atom": 5, "magnetic_order": "none"}, "notes_on_the_results": {"notes": ["ε∞ is 9.81 and ε₀ is 11.8, and 1/ε∞ − 1/ε₀, as a mean over directions, is 0.0169. The longitudinal polar modes that screen most lie between 22 and 72 meV. One mean stands for them only roughly.", "Electrons, at a point near k = (0, 0, 0.59): the conductivity mass is 0.35, and α uses ⟨√m⟩² = 0.42. Summed over the polar modes, α is 0.21, and with a mean phonon of 41 meV the length √(ħ/2mω) is 14.9 Å. The polaron is bound by 8.7 meV, and its mass is 0.37. With the band's anisotropy, the coupling is taken to add to the polaron's mass as α = 0.25 would in a round band. By direction and band, the masses run from about 0.23 to 1.8 or more, so one mass stands for them only roughly.", "Holes, at Γ: the conductivity mass is 0.32, and α uses ⟨√m⟩² = 0.38, over 2 bands. Summed over the polar modes, α is 0.19, and with a mean phonon of 42 meV the length √(ħ/2mω) is 15.5 Å. The polaron is bound by 8.1 meV, and its mass is 0.33. By direction and band, the masses run from about 0.11 to 2.4 or more, so one mass stands for them only roughly.", "With so narrow a calculated gap, ε∞ and a light band's mass can be far off, and the polarons' values with them."]}, "run_times": {"this_property": ["r²SCAN DFPT Γ-point phonons, permittivity and Born charges with their ground state (8 atoms, 147 k-points, 256-point k-mesh for the field's response in a reduced basis): 5.1 min on 16 vCPUs (AMD EPYC).", "r²SCAN single point with band energies, 3 runs (8 atoms, 75 k-points): from 3 s (bands at 1 k-point) to 5 s (bands at 49 k-points) on 4 vCPUs (AMD EPYC), summing to 13 s.", "Together these used 83 vCPU-minutes."]}}